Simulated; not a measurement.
{"formula": "C3H2O4", "space_group": "P4_12_12", "property": "electric field gradients and quadrupole couplings", "method": {"name": "r²SCAN+rVV10", "program": "dft", "known_error": "In our tests on 74 crystals, 83 quadrupole couplings of various elements lay typically 10% from the measured ones, and within 25% four times in five, though small ones can be far off."}, "notes": ["The gradients are for atoms at rest. Vzz is the tensor's principal value of largest size. A coupling is the size of eQVzz/h, for the isotope's tabulated quadrupole moment Q (Stone, IAEA, INDC(NDS)-0833, 2021). A site's number counts its element's sites in the structure's order.", "Our tests had no ²H. Where water or a CH₃, NH₃ or NH₄ group turns, a measured coupling is an average, and can be far smaller.", "The remaining notes are on the crystal's structure and ground state.", "In a crystal of molecules, the gap in r²SCAN+rVV10 was typically 35 to 45% narrower than by G₀W₀ in our tests."], "caution": "Some of these results are doubtful; see the notes after them.", "structure": {"cell": {"a": 6.02, "c": 10.468}, "sites": [["C", "4a", 0.1177, 0.1177, 0], ["C", "8b", 0.0816, 0.1817, 0.5602], ["H", "8b", 0.0987, 0.278, 0.0467], ["O", "8b", 0.0554, 0.9082, 0.4083], ["O", "8b", 0.1409, 0.3433, 0.6177]], "relaxed_in": "r²SCAN+rVV10", "starting_structure": "a calculated one from the Open Quantum Materials Database"}, "values": {"sites": {"C1": {"Vzz_1e21_V_per_m2": -5.27, "asymmetry": 0.91}, "C2": {"Vzz_1e21_V_per_m2": -3.36, "asymmetry": 0.88}, "H": {"Vzz_1e21_V_per_m2": 2.62, "asymmetry": 0.06, "isotope": "2H", "quadrupole_coupling_size_MHz": 0.181, "highest_NQR_line_MHz": 0.138}, "O1": {"Vzz_1e21_V_per_m2": 14.2, "asymmetry": 0.54, "Vzz_axis": "at 39° to its shortest bond (to C)", "isotope": "17O", "quadrupole_coupling_size_MHz": 8.76, "highest_NQR_line_MHz": 2.5}, "O2": {"Vzz_1e21_V_per_m2": -14.5, "asymmetry": 0.02, "Vzz_axis": "at 89° to its shortest bond (to C)", "isotope": "17O", "quadrupole_coupling_size_MHz": 8.99, "highest_NQR_line_MHz": 2.7}}}, "ground_state": {"method": "r²SCAN+rVV10", "program": "dft", "energy_above_hull_meV_per_atom": 259, "magnetic_order": "none"}, "notes_on_the_results": {"notes": ["By Löwdin's projections, O1's p orbital along the axis of Vzz holds 1.28 electrons, and the two across it 1.68 each on average; O2's p orbital along the axis of Vzz holds 1.80 electrons, and the two across it 1.47 each on average. These counts move charge from anions to cations, so they compare only between sites with like neighbours, and to about 0.03 electron. In our tests such counts followed large changes of a gradient, but not always those of about 10%.", "Where the asymmetry is near 1, Vzz's sign and axis say little.", "The remaining notes are on the crystal's structure and ground state.", "The crystal's relaxation began in space group P4_1 with 36 atoms in the primitive cell, and ended within 0.03 Å of the higher symmetry of space group P4_12_12."]}, "run_times": {"this_property": ["r²SCAN+rVV10 single point with electric field gradients (36 atoms, 100 k-points): 12 s on 16 vCPUs (AMD EPYC).", "r²SCAN+rVV10 single point (36 atoms, 100 k-points): 13 s on 16 vCPUs (AMD EPYC).", "Together these used 6.7 vCPU-minutes."]}}